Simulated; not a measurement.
{"material": "amorphous SiO₂/largely crystalline HfO₂ with an oxide layer of 50% Dy and 50% Mg", "family": "dipole layers between amorphous silica and largely crystalline hafnia", "design": {"dopant": "Mg", "codopant": "Dy", "share": 50}, "added_cations_1e14_per_cm2": {"Dy": 3.63, "Mg": 3.63}, "method": "Learned potentials made this structure. NEP89 quenched the two films, and PET-MAD relaxed them, and then, with every mass set to 25 u, melted the middle of the stack at 5000 K, held it at 3200 K for 4.5 ps, cooled it to 1400 K in 9 ps and then to 100 K, and relaxed it. r²SCAN in our DFT code at 500 eV (PAW, Γ point, dipole correction) then relaxed it for up to 12 steps, towards 0.12 eV/Å. Atoms tagged 0 stayed where the potentials put them, and those tagged 2 moved as one body. The undoped stacks' and crystalline oxides' values were calculated beforehand in our DFT code, with the same PAW files. A threshold shift is the vacuum step of a blank, which is the same stack with a layer of HfO₂, less this stack's. The learned potential is poor for open 4f shells, so it melted Y in place of Dy, and only the DFT relaxation tells the two apart. There Dy is trivalent, with its 4f electrons held in the core, so their levels are left out of the gap.", "check_against_measurements": "This method missed its check: for six elements, differences between mean shifts were 0.32 V off, where 0.25 was allowed and predicting no change gives 0.44. That supports a large change's direction, and not its size. The other quantities are unchecked. Measured with Dy alone, in other stacks: about −0.25 V from a 1 nm cap, of which an unknown share reached the interface (Van Elshocht et al., Journal of Vacuum Science and Technology B 27, 209, 2009).", "limits": "There is no silicon channel, gate metal or fixed charge, and the layer was put at the interface by hand. The potentials have no explicit long-range electrostatics. PET-MAD's energies favour large dipoles more than r²SCAN's do, so it probably exaggerates differences between layers. The slab's free faces can set its gap. The melt's height is fixed by an assumed volume for each oxide, which the added thickness mostly repeats.", "note": "This is one small glass. Its step scatters from glass to glass by 0.6 to 1.2 V, depending on the layer, so only the mean of many is a prediction. A state's shares are as our DFT code divides it among the atoms, and another division would give other shares.", "caution": "Some of these results are doubtful; see the notes after them.", "zero_of_the_shifts": "The blank only adds HfO₂ to HfO₂, which should shift nothing, yet its vacuum step lies 0.26 ± 0.05 V from that of the stack with no layer, for an unknown cause. So the zero of these shifts is unsure by about that much, and those from the blank were mostly more negative than the measured ones.", "threshold_shift_of_all_cells_V": {"mean": -0.388, "standard_error": 0.078, "cells": 128, "mean_from_the_stack_with_no_layer": -0.124}, "r2SCAN": {"vacuum_step_hafnia_less_silica_eV": -0.575, "slab_gap_eV": 4.31, "highest_filled_state_shares": {"O": 0.95, "Si": 0.0, "Hf": 0.05, "Mg": 0.0, "Dy": 0.0}, "lowest_empty_state_shares": {"O": 0.47, "Si": 0.05, "Hf": 0.46, "Mg": 0.01, "Dy": 0.01}, "threshold_shift_V": -0.974, "largest_force_left_eV_per_angstrom": 0.085, "dopants": {"Dy": {"effective_coordination_number": 5.58, "oxygen_bond_angstrom": 2.301, "share_of_its_oxygens_on_Si": 0.68, "share_of_its_oxygens_on_Hf": 0.58}, "Mg": {"effective_coordination_number": 4.87, "oxygen_bond_angstrom": 2.042, "share_of_its_oxygens_on_Si": 0.35, "share_of_its_oxygens_on_Hf": 0.65}}, "Si_O_Si_bridges": 41, "oxygens_on_one_Si": 15, "O_O_bonds": 0}, "structure_from_the_learned_potentials": {"cell_angstrom": [10.5, 10.5, 29.0], "elements": "O O Si O O O O O O O Si O O O Si Si O O Si Si O O Si Si O O Si O Si Si O Si Si Si Si Si O Si Si O Si O Si O O O O O Si O O O O O O Si O O O O O O O Si O O Si O O O O O Hf O O Hf O O O O O Hf Hf Hf O Hf O O O O Hf O O O Hf O O Hf Hf O O O O O O O Hf O O O Hf Hf Hf O O O O O O O O Hf O O O Hf Hf Hf O Hf O Hf O O Hf O O O O Hf Hf Hf O O O Mg O O O O Dy O O Dy Mg Mg Dy Dy O O Mg O", "tags": "010111010010110100001001011111000111000000000101000011110111110111111000211212212211112222212211112211211212211121122121221121121222211211221221111111111111111111", "positions_angstrom": [[8.918, 8.432, 8.609], [4.94, 7.893, 12.451], [9.775, 1.052, 7.375], [7.84, 10.118, 10.38], [7.454, 8.745, 13.117], [5.456, 0.782, 11.268], [4.837, 8.443, 8.207], [8.747, 4.135, 11.991], [6.283, 1.078, 8.822], [0.777, 1.049, 6.788], [6.516, 7.407, 12.759], [5.702, 6.305, 5.778], [0.155, 10.01, 10.534], [4.87, 6.778, 10.191], [7.134, 6.383, 6.65], [4.013, 7.837, 11.068], [3.78, 4.45, 5.523], [2.109, 9.531, 5.663], [1.842, 8.138, 6.504], [5.511, 2.351, 8.177], [5.146, 1.264, 16.113], [2.535, 3.349, 7.477], [4.111, 5.93, 6.174], [8.717, 3.28, 10.605], [6.579, 3.515, 7.954], [9.296, 8.195, 11.295], [0.528, 1.164, 10.347], [1.072, 1.25, 12.033], [9.068, 8.576, 12.897], [9.235, 9.303, 10.031], [4.159, 5.885, 7.798], [8.142, 3.76, 7.676], [2.794, 3.078, 9.046], [8.478, 6.339, 14.704], [1.997, 5.553, 11.151], [5.809, 0.096, 15.16], [8.94, 2.442, 7.076], [2.239, 0.499, 6.361], [9.228, 8.556, 7.018], [8.087, 7.658, 6.249], [5.133, 6.892, 8.641], [8.111, 5.044, 6.651], [3.501, 2.99, 6.212], [4.367, 2.756, 9.246], [4.866, 2.257, 6.702], [10.18, 2.593, 10.724], [2.849, 6.98, 5.855], [2.333, 5.012, 12.711], [3.508, 9.333, 8.536], [3.264, 0.193, 7.642], [6.653, 6.576, 8.193], [2.259, 8.384, 8.073], [0.397, 5.486, 11.191], [8.109, 2.955, 18.878], [6.826, 6.518, 14.256], [4.904, 1.296, 12.716], [0.204, 7.961, 6.561], [2.503, 4.419, 10.054], [7.555, 2.196, 10.794], [5.402, 9.149, 15.738], [7.159, 6.524, 11.644], [2.378, 9.75, 14.492], [8.663, 4.085, 9.187], [6.785, 0.849, 10.34], [3.631, 9.221, 10.215], [9.945, 9.698, 13.656], [2.522, 5.459, 14.356], [1.872, 1.836, 9.597], [2.319, 6.971, 14.854], [9.102, 10.183, 6.766], [2.8, 1.732, 5.43], [9.939, 0.973, 8.995], [10.27, 7.922, 23.143], [4.956, 0.046, 19.935], [8.562, 10.355, 20.025], [6.77, 2.674, 23.146], [5.448, 3.001, 18.641], [1.523, 3.967, 23.518], [3.27, 1.199, 21.756], [1.325, 4.843, 19.877], [10.268, 9.173, 21.56], [3.27, 2.672, 23.144], [1.462, 0.732, 17.726], [8.624, 6.495, 18.076], [2.85, 7.349, 18.978], [4.785, 6.461, 18.393], [8.52, 1.528, 23.57], [3.27, 6.45, 21.758], [6.771, 6.449, 21.758], [8.518, 9.217, 23.518], [8.52, 5.336, 22.045], [10.464, 7.352, 18.673], [10.271, 6.451, 21.754], [1.519, 1.526, 23.568], [3.458, 8.559, 15.701], [4.027, 4.958, 14.664], [7.056, 0.311, 17.786], [1.452, 6.046, 18.381], [3.27, 7.923, 23.145], [5.02, 1.526, 23.569], [5.27, 8.217, 19.128], [8.912, 4.805, 14.846], [10.27, 1.2, 21.757], [10.099, 2.318, 14.128], [6.215, 3.633, 15.775], [5.021, 6.776, 23.57], [1.025, 0.514, 13.888], [6.769, 9.172, 21.561], [10.269, 3.924, 21.563], [4.453, 6.91, 16.504], [6.796, 9.67, 19.427], [6.803, 2.263, 17.311], [6.771, 7.922, 23.145], [8.68, 7.217, 16.06], [4.983, 5.173, 19.975], [5.016, 3.967, 23.518], [8.517, 3.969, 23.52], [8.615, 2.535, 16.302], [6.77, 1.2, 21.758], [2.815, 1.932, 18.631], [8.522, 6.776, 23.57], [5.02, 0.086, 22.045], [1.436, 4.358, 14.972], [0.292, 2.466, 18.014], [3.27, 3.923, 21.56], [3.651, 3.511, 19.35], [9.874, 3.672, 19.368], [1.519, 0.087, 22.042], [3.207, 4.889, 17.954], [5.02, 5.337, 22.045], [5.019, 9.217, 23.518], [8.519, 0.088, 22.045], [6.77, 3.922, 21.562], [6.682, 5.758, 17.845], [3.417, 9.294, 19.41], [1.518, 9.217, 23.516], [10.294, 10.11, 17.529], [8.615, 5.325, 19.826], [3.27, 9.171, 21.561], [10.27, 2.673, 23.146], [10.466, 3.206, 16.066], [1.519, 5.337, 22.045], [1.519, 6.776, 23.57], [1.37, 1.552, 15.784], [3.416, 1.821, 13.134], [10.178, 9.255, 19.464], [5.819, 2.508, 13.326], [7.965, 8.334, 18.374], [10.206, 4.913, 17.603], [2.592, 7.058, 11.202], [7.787, 2.876, 14.231], [9.363, 7.04, 13.494], [5.162, 0.019, 13.679], [8.485, 9.621, 16.54], [9.036, 6.112, 11.488], [5.646, 5.571, 15.638], [4.154, 2.836, 14.98], [0.491, 3.539, 12.586], [7.392, 0.485, 15.091], [1.571, 10.204, 19.714], [6.764, 4.267, 19.57], [2.892, 9.617, 17.376]]}, "structure_after_r2SCAN": {"cell_angstrom": [10.5, 10.5, 29.0], "elements": "O O Si O O O O O O O Si O O O Si Si O O Si Si O O Si Si O O Si O Si Si O Si Si Si Si Si O Si Si O Si O Si O O O O O Si O O O O O O Si O O O O O O O Si O O Si O O O O O Hf O O Hf O O O O O Hf Hf Hf O Hf O O O O Hf O O O Hf O O Hf Hf O O O O O O O Hf O O O Hf Hf Hf O O O O O O O O Hf O O O Hf Hf Hf O Hf O Hf O O Hf O O O O Hf Hf Hf O O O Mg O O O O Dy O O Dy Mg Mg Dy Dy O O Mg O", "tags": "010111010010110100001001011111000111000000000101000011110111110111111000211212212211112222212211112211211212211121122121221121121222211211221221111111111111111111", "positions_angstrom": [[8.918, 8.432, 8.609], [4.934, 7.658, 12.448], [9.775, 1.052, 7.375], [7.828, 10.081, 10.386], [7.527, 8.432, 13.149], [5.351, 0.652, 11.14], [4.837, 8.443, 8.207], [8.634, 4.135, 11.882], [6.283, 1.078, 8.822], [0.777, 1.049, 6.788], [6.542, 7.181, 12.603], [5.702, 6.305, 5.778], [0.163, 9.967, 10.472], [4.793, 6.705, 10.16], [7.134, 6.383, 6.65], [3.96, 7.737, 11.075], [3.78, 4.45, 5.523], [2.109, 9.531, 5.663], [1.842, 8.138, 6.504], [5.511, 2.351, 8.177], [5.057, 0.865, 15.891], [2.535, 3.349, 7.477], [4.111, 5.93, 6.174], [8.653, 3.21, 10.568], [6.579, 3.515, 7.954], [9.307, 8.112, 11.19], [0.534, 1.146, 10.32], [1.105, 1.196, 11.906], [9.14, 8.318, 12.812], [9.234, 9.285, 10.018], [4.159, 5.885, 7.798], [8.142, 3.76, 7.676], [2.794, 3.078, 9.046], [8.567, 5.921, 14.348], [1.897, 5.488, 11.084], [5.775, -0.235, 14.92], [8.94, 2.442, 7.076], [2.239, 0.499, 6.361], [9.228, 8.556, 7.018], [8.087, 7.658, 6.249], [5.133, 6.892, 8.641], [8.111, 5.044, 6.651], [3.501, 2.99, 6.212], [4.367, 2.756, 9.246], [4.866, 2.257, 6.702], [10.102, 2.524, 10.746], [2.849, 6.98, 5.855], [2.081, 4.921, 12.658], [3.508, 9.333, 8.536], [3.264, 0.193, 7.642], [6.653, 6.576, 8.193], [2.259, 8.384, 8.073], [0.318, 5.422, 10.95], [8.093, 2.493, 18.59], [6.919, 6.054, 13.907], [4.767, 1.019, 12.626], [0.204, 7.961, 6.561], [2.526, 4.403, 10.022], [7.491, 2.129, 10.836], [5.459, 8.787, 15.457], [7.14, 6.526, 11.325], [2.438, 9.239, 14.104], [8.663, 4.085, 9.187], [6.74, 0.781, 10.33], [3.597, 9.14, 10.227], [10.0, 9.403, 13.616], [2.464, 5.098, 14.286], [1.853, 1.838, 9.538], [2.166, 6.48, 15.068], [9.102, 10.183, 6.766], [2.8, 1.732, 5.43], [9.939, 0.973, 8.995], [10.262, 7.465, 22.715], [4.954, -0.416, 19.504], [8.566, 9.898, 19.604], [6.762, 2.217, 22.717], [5.41, 2.558, 18.316], [1.515, 3.51, 23.089], [3.262, 0.742, 21.328], [1.406, 4.413, 19.392], [10.26, 8.716, 21.131], [3.262, 2.216, 22.715], [1.459, 0.278, 17.426], [8.644, 6.058, 17.702], [2.871, 6.892, 18.46], [4.818, 6.013, 17.948], [8.512, 1.071, 23.142], [3.262, 5.993, 21.33], [6.763, 5.992, 21.329], [8.51, 8.76, 23.089], [8.512, 4.88, 21.616], [10.504, 6.882, 18.26], [10.263, 5.994, 21.326], [1.511, 1.069, 23.14], [3.497, 8.168, 15.413], [3.986, 4.595, 14.356], [7.09, -0.144, 17.385], [1.478, 5.598, 17.828], [3.262, 7.466, 22.716], [5.012, 1.07, 23.141], [5.275, 7.749, 18.737], [9.091, 4.402, 14.448], [10.261, 0.743, 21.329], [10.056, 1.933, 13.943], [6.159, 3.236, 15.547], [5.013, 6.32, 23.141], [1.252, 0.256, 13.65], [6.761, 8.715, 21.133], [10.261, 3.467, 21.135], [4.605, 6.534, 16.07], [6.808, 9.21, 19.002], [6.786, 1.825, 17.028], [6.763, 7.465, 22.716], [8.724, 6.764, 15.715], [4.958, 4.756, 19.557], [5.008, 3.51, 23.09], [8.508, 3.512, 23.091], [8.544, 2.259, 16.04], [6.762, 0.743, 21.329], [2.787, 1.547, 18.244], [8.514, 6.319, 23.142], [5.012, -0.371, 21.616], [1.483, 3.883, 14.835], [0.234, 1.957, 17.715], [3.262, 3.466, 21.131], [3.599, 3.129, 18.963], [9.859, 3.237, 19.01], [1.511, -0.37, 21.614], [3.27, 4.421, 17.437], [5.012, 4.88, 21.617], [5.011, 8.76, 23.09], [8.51, -0.369, 21.616], [6.762, 3.465, 21.133], [6.72, 5.293, 17.486], [3.445, 8.805, 19.019], [1.51, 8.76, 23.087], [10.284, 9.671, 17.108], [8.611, 4.893, 19.441], [3.262, 8.714, 21.132], [10.262, 2.216, 22.717], [10.43, 2.747, 15.819], [1.511, 4.88, 21.617], [1.511, 6.32, 23.141], [1.51, 1.168, 15.508], [3.251, 1.329, 13.191], [10.157, 8.783, 19.034], [5.576, 2.271, 13.229], [7.995, 7.898, 17.96], [10.177, 4.444, 17.23], [2.538, 6.973, 11.235], [7.665, 2.482, 14.007], [9.44, 6.72, 13.209], [5.176, -0.316, 13.424], [8.499, 9.191, 16.08], [8.982, 6.035, 11.114], [5.684, 5.138, 15.239], [3.947, 2.5, 15.001], [0.236, 3.532, 12.636], [7.327, 0.281, 14.815], [1.57, 9.748, 19.317], [6.748, 3.854, 19.166], [2.929, 9.248, 17.017]]}, "notes_on_the_results": {"known_limit": "Where our DFT code holds a lanthanide's 4f shell in the core, it uses pslibrary's PAW files with an added f projector. That projector was set by agreement with VASP, so a repeat in VASP isn't wholly independent. "}, "run_times": ["melt and quench of 2 cells with the learned potential PET-MAD, 64 runs (162 atoms): 2,444 to 7,464 s each on 4 vCPUs (AMD EPYC, Intel Xeon).", "r²SCAN relaxation in our DFT code, 128 runs (162 atoms): 111 to 1,557 s each on 16 vCPUs (AMD EPYC, Intel Xeon).", "HSE06 single point in our DFT code, 4 runs (162 atoms): 434 to 1,188 s each on 16 vCPUs (AMD EPYC, Intel Xeon)."]}